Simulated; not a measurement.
{"formula": "YAl3N4", "space_group": "Cm", "property": "core-level binding energy in X-ray photoemission", "of": {"line": "N 1s"}, "method": {"name": "HSE06 without the valence electrons' spin–orbit coupling, with a core electron taken out of one atom in a supercell of 64 atoms, and the valence electrons relaxed (ΔSCF)", "program": "dft", "known_error": "In our tests without moments, this calculation in HSE06 missed 25 measured lines of B to Ti by 0.45 eV on average, mostly on the low side."}, "notes": ["The hole leaves the supercell charged. The DFT code adds 0.44 eV for its periodic images, with the electrons' permittivity of 4.8 to 5.2 that it gives in r²SCAN.", "Counted from the valence band's top, an energy tells as much of that top as of the atom's charge, and a spectrum that is counted from the Fermi level would lie higher.", "The sites of N are numbered as the structure lists them, and a value without a site is the mean over its atoms.", "The energies are the calculation's own, with no measured line to set their scale. In the supercell, the DFT code's search for a lower state of the electrons was off. Satellites, vibrations and surfaces are left out.", "The remaining notes are on the crystal's structure and ground state.", "The gap in r²SCAN is typically 20 to 30% too narrow, by our tests."], "structure": {"cell": {"a": 11.845, "b": 3.27, "c": 5.734, "beta": 118.32}, "sites": [["Y", "2a", 0, 0, 0], ["Al", "2a", 0.236, 0, 0.8851], ["Al", "2a", 0.4981, 0, 0.4855], ["Al", "2a", 0.7509, 0, 0.4139], ["N", "2a", 0.0531, 0, 0.6809], ["N", "2a", 0.3038, 0, 0.2897], ["N", "2a", 0.5733, 0, 0.2668], ["N", "2a", 0.7878, 0, 0.784]], "relaxed_in": "r²SCAN", "starting_structure": "an ordered model of a disordered alloy, made by putting other elements into a structure from the Materials Project or the Crystallography Open Database and relaxing it with the learned potential PET-OMat"}, "values": {"binding_energy_from_the_valence_band_top_eV": 393.86, "binding_energy_from_the_valence_band_top_by_site_eV": {"N1": 393.83, "N2": 394.43, "N3": 393.22, "N4": 393.94}, "counted_from": "the valence band's top"}, "ground_state": {"method": "r²SCAN", "program": "dft", "energy_above_hull_meV_per_atom": 276, "magnetic_order": "none"}, "notes_on_the_results": {"notes": ["The same calculation in plain r²SCAN gives a mean of 394.93 eV. Part of that difference is the core's own, and alike in all of the element's crystals."]}, "run_times": {"this_property": ["HSE06 single point (8 atoms, 64 k-points): 10 s on 16 vCPUs (AMD EPYC).", "r²SCAN DFPT permittivity and Born charges with their ground state (8 atoms, 200 k-points, further k-points of its own for the field's response): 8 s on 16 vCPUs (AMD EPYC).", "pydefect, image-charge correction: 3 s on 4 vCPUs (AMD EPYC).", "HSE06 ΔSCF core-level binding energy from a ground state and a spin-polarised core-hole run, 4 runs (64 atoms, 8 k-points): 15 to 19 min each on 16 vCPUs (AMD EPYC), summing to 70 min.", "r²SCAN single point (8 atoms, 64 k-points): 6 s on 4 vCPUs (AMD EPYC).", "r²SCAN ΔSCF core-level binding energy from a ground state and a spin-polarised core-hole run, 4 runs (64 atoms, 8 k-points): 36 to 43 s each on 16 vCPUs (AMD EPYC), summing to 2.7 min.", "Together these used 19 vCPU-hours."]}}